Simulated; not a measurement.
{"formula": "CaMgSe2", "space_group": "R-3m", "property": "point defect", "of": {"defect": "Al on Mg's site"}, "method": {"name": "HSE06 supercell at one k-point, with the atoms held where r²SCAN left them after a search in PBEsol, and corrected for its size", "program": "VASP 6.6.1, with our DFT code for the band gap and the permittivities, and pydefect 0.10.1 for the correction"}, "notes": ["Charges from +1 to −1 were calculated, in a supercell of 48 atoms whose images lie 10.7 Å apart. There, at one mean-value k-point, away from Γ, VASP relaxed ten defect structures with PBEsol, and then, with r²SCAN, the best at each charge that the defect held. A relaxation stops, often at its first step in the second functional, once it is predicted to gain under 4 meV more in the first or 8 meV in the second, and that gain is counted. One that runs out of steps may have up to 50 meV left. The size correction (after Kumagai and Oba) uses a static permittivity of 13.6 to 13.7 by axis.", "Only the nearest neighbours are listed, so longer bonds may be left out.", "The remaining notes are on the crystal's structure and ground state.", "The gap in r²SCAN is typically 20 to 30% too narrow, by our tests."], "caution": "Some of these results are doubtful; see the notes after them.", "structure": {"cell": {"a": 4.034, "c": 19.771}, "sites": [["Ca", "3a", 0, 0, 0], ["Mg", "3b", 0, 0, 0.5], ["Se", "6c", 0, 0, 0.2433]], "relaxed_in": "r²SCAN", "starting_structure": "a calculated one from the Alexandria database"}, "values": {"host_band_gap_eV": 3.37, "stable_charges": [1, 0, -1], "transition_levels": [{"charges": "+1/0", "above_valence_band_eV": 2.53, "below_conduction_band_eV": 0.83}, {"charges": "0/-1", "above_valence_band_eV": 2.74, "below_conduction_band_eV": 0.62}]}, "ground_state": {"method": "r²SCAN", "program": "our DFT code", "energy_above_hull_meV_per_atom": 27, "magnetic_order": "none"}, "notes_on_the_results": {"notes": ["VASP then ran HSE06 on three of the defect's structures and on the perfect cell, with the atoms held. Those are the states that were stable in r²SCAN or might become so, and the hybrid hasn't tested any other charge. The valence-band top is the perfect cell's highest level, moved by r²SCAN's step from its k-point to the true top, and the gap of 3.4 eV is HSE06's by our DFT code.", "As the Fermi level rises through the gap, the defect's charge goes from +1 to 0, then −1. (+1/0) lies 2.53 eV above the valence-band top and 0.83 eV below the conduction-band bottom. (0/−1) lies 2.74 eV above the valence-band top and 0.62 eV below the conduction-band bottom.", "Counting from the valence-band top, the study from r²SCAN's energies, in the same gap, has (+1/0) at 2.53 eV; (0/−1) at 2.89 eV.", "At a charge of +1, it has 6 Se at 2.64 Å, where Mg had 6 Se at 2.78 Å. At a charge of 0, with one unpaired electron and 52% of the atoms' spin on one Al, it has 6 Se at 2.76 Å, where Mg had 6 Se at 2.78 Å. At a charge of −1, it has 6 Se at 2.90 Å, where Mg had 6 Se at 2.78 Å.", "The charge 0 is stable by only 0.11 eV, which is within this method's error, so it may not be stable at all. HSE06 often makes so wide a gap too narrow, by a few tenths of an eV or, in the widest, by over 2 eV, so levels may lie further from one edge or both than is given, and one just inside the true gap may be missed."], "on_the_method": {"known_error": "Twenty donors' levels were 0.13 eV from measured ones on average, but the eight deeper than 0.1 eV were 0.3 off and the worst 1.2."}}, "run_times": {"this_property": ["Our DFT code, r²SCAN single point (4 atoms, 108 k-points): 3 s on 4 vCPUs (Intel Xeon).", "Our DFT code, HSE06 single point (4 atoms, 108 k-points): 6 s on 16 vCPUs (Intel Xeon).", "Our DFT code, r²SCAN single point with band energies (4 atoms, 196 k-points, bands at 4 k-points): 4 s on 4 vCPUs (Intel Xeon).", "Our DFT code, r²SCAN DFPT Γ-point phonons, permittivity and Born charges with their ground state (4 atoms, 108 k-points, further k-points of its own for the field's response): 26 s on 4 vCPUs (AMD EPYC).", "pydefect, finite-size charge corrections, 11 runs: 2 s each on 4 vCPUs (AMD EPYC), summing to 22 s.", "Its runs, timed or not, include those on the perfect crystal, and the semilocal search for the defect's structures."]}}